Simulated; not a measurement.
{"formula": "Nb2NiSe2S4", "space_group": "C2/m", "property": "band gap", "method": {"name": "HSE06, without phonons or spin–orbit coupling, but for the values that name the coupling", "program": "dft", "known_error": "In our tests on eight compounds of Cr, Fe, Co or Ni without moments, HSE06's gap was always wider than the measured one, by 0.5 to 2.3 eV, about as much as it lay above plain r²SCAN's."}, "notes": ["HSE06's band edges were sought on its k-mesh, at points where the ground state's bands lie at or near their edges, and where its own levels pointed to a narrower gap. So a place that symmetry doesn't fix is usually taken from those bands, and is only rough.", "The change that spin–orbit coupling makes to the gap is from HSE06 made self-consistent with it.", "Coordinates of k are in the reciprocal axes of the conventional cell."], "structure": {"cell": {"a": 12.322, "b": 3.33, "c": 10.428, "beta": 121.62}, "sites": [["Ni", "2a", 0, 0, 0], ["Nb", "4i", 0.313, 0, 0.7049], ["Se", "4i", 0.2206, 0, 0.1268], ["S", "4i", 0.0121, 0, 0.2166], ["S", "4i", 0.3431, 0, 0.4744]], "relaxed_in": "r²SCAN+rVV10", "starting_structure": "a calculated one from the Open Quantum Materials Database"}, "values": {"band_gap_eV": 0.09, "gap_type": "indirect", "valence_top_at": "zone-boundary point k = (0, 0, 0.5)", "conduction_bottom_at": "near k = (0, 0.52, 0)", "least_direct_gap_eV": 0.52, "least_direct_gap_at": "near k = (0.5, 0, −0.02)", "band_gap_with_spin_orbit_eV": 0.08, "least_direct_gap_with_spin_orbit_eV": 0.52}, "ground_state": {"method": "r²SCAN+rVV10", "program": "dft", "energy_above_hull_meV_per_atom": 48, "band_gap_eV": 0.0, "magnetic_order": "none"}, "run_times": {"this_property": ["HSE06 single point with band energies, 7 runs (9 atoms): from 19 s (54 k-points, bands at 9 k-points) to 26 s (108 k-points, bands at 10 k-points) on 16 vCPUs (AMD EPYC), summing to 2.6 min.", "HSE06 single point, 2 runs (9 atoms): 11 s (54 k-points) and 16 s (108 k-points) on 16 vCPUs (AMD EPYC).", "r²SCAN+SOC single point with band energies (9 atoms, 160 k-points, with a search for the band edges over many further k-points): 18 s on 16 vCPUs (AMD EPYC).", "HSE06+SOC single point with band energies, 3 runs (9 atoms, 54 k-points): from 2.3 min (bands at 2 k-points) to 2.4 min (bands at 9 k-points) on 16 vCPUs (AMD EPYC), summing to 7.0 min.", "r²SCAN single point (9 atoms, 54 k-points): 7 s on 4 vCPUs (AMD EPYC).", "r²SCAN single point (9 atoms, 525 k-points): 10 s on 16 vCPUs (AMD EPYC).", "r²SCAN single point with band energies, 3 runs (9 atoms, 240 k-points): from 9 s (bands at 62 k-points) to 25 s (bands at 1,215 k-points) on 16 vCPUs (AMD EPYC), summing to 47 s.", "Together these used 3.0 vCPU-hours."]}}